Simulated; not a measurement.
{"formula": "Ba2MnAlS5", "space_group": "Cmc2_1", "property": "relaxed structure and formation energy", "method": {"name": "r²SCAN+rVV10", "program": "dft"}, "notes": ["A learned potential took the relaxation's first steps, and DFT finished it. No distortion of lower symmetry was looked for, except any that an order of spins or orbitals brings, so the crystal may be unstable against one.", "The hull is built from a list of measured and predicted phases of these elements, in the same method. Most of those were relaxed by a learned potential and then loosely by DFT, which in a few left the potential's cell as it was.", "In our tests the cohesive energies of 22 transition metals missed by 0.4 eV per atom on average, and a compound carries its elements' errors in proportion.", "A label such as Ba1 counts that element's sites, in the structure's order.", "Our list of phases has no other structure of this formula, so none was compared.", "r²SCAN+rVV10 can choose the wrong magnetic order, or give one to a crystal that really has none."], "caution": "Some of these results are doubtful; see the notes after them.", "structure": {"cell": {"a": 3.962, "b": 17.567, "c": 12.552}, "sites": [["Ba", "4a", 0, 0.119, 0], ["Ba", "4a", 0, 0.137, 0.3768], ["Mn", "4a", 0, 0.2094, 0.6622], ["Al", "4a", 0, 0.4297, 0.2504], ["S", "4a", 0, 0.0652, 0.6504], ["S", "4a", 0, 0.291, 0.0434], ["S", "4a", 0, 0.3105, 0.3117], ["S", "4a", 0, 0.3391, 0.6835], ["S", "4a", 0, 0.5015, 0.3937]], "relaxed_in": "r²SCAN+rVV10", "before_relaxation": {"source": "a calculated one from the Alexandria database", "space_group": "Cmc2_1", "cell": {"a": 4.005, "b": 17.892, "c": 12.655}, "sites": [["Ba", "4a", 0, 0.1225, 0], ["Ba", "4a", 0, 0.134, 0.3771], ["Mn", "4a", 0, 0.2101, 0.6622], ["Al", "4a", 0, 0.425, 0.2524], ["S", "4a", 0, 0.0701, 0.6534], ["S", "4a", 0, 0.2927, 0.0471], ["S", "4a", 0, 0.3076, 0.3138], ["S", "4a", 0, 0.3377, 0.6838], ["S", "4a", 0, 0.4983, 0.3935]]}}, "values": {"formation_energy_eV_per_atom": -1.704, "energy_above_hull_meV_per_atom": 82, "cohesive_energy_eV_per_atom": 4.71, "band_gap_eV": 0.15, "gap_is_direct": true, "least_direct_gap_eV": 0.15, "density_g_per_cm3": 3.93, "volume_Å3_per_atom": 24.27, "magnetic_order": "antiferromagnetic", "kind_of_order_is_decided_in_this_method": true, "net_moment_μB_per_formula_unit": 0.0, "dimensions_of_bonding": 3, "is_polar": true, "nearest_neighbours_Å": {"Al–S": 2.2, "Mn–S": 2.29, "Ba–S": 3.07}, "neighbours": {"Ba1": "8 S (7 at 3.07 to 3.32 and 1 at 3.75 Å) [1 more S at 4.49 Å]", "Ba2": "8 S (7 at 3.10 to 3.16 and 1 at 3.66 Å)", "Mn": "6 S at 2.29 to 2.75 Å [MnS₆ octahedron, uneven bonds, angles 80 to 106°]", "Al": "4 S (1 at 2.20, 1 at 2.23 and 2 at 2.35 Å) [AlS₄ tetrahedron, angles 103 to 115°]", "S1": "2 Al at 2.35 Å, 1 Mn at 2.54 Å and 2 Ba at 3.66 and 3.75 Å", "S2": "2 Mn at 2.48 Å (106° apart) and 3 Ba (1 at 3.07 and 2 at 3.15 Å)", "S3": "1 Al at 2.23 Å, 2 Mn at 2.75 Å and 3 Ba (1 at 3.16 and 2 at 3.32 Å)", "S4": "1 Mn at 2.29 Å and 4 Ba (2 at 3.13 and 2 at 3.16 Å)", "S5": "1 Al at 2.20 Å and 4 Ba (2 at 3.10 and 2 at 3.19 Å)"}, "shortest_distances_of_other_pairs_Å": {"Mn–Al": 3.33, "Ba–Mn": 3.8, "Ba–Al": 3.8, "Ba–Ba": 3.96, "Mn–Mn": 3.96, "Al–Al": 3.96}, "lowest_mixture_of_other_formulas": [{"formula": "Ba2Al2S5", "space_group": "C2/c", "share_of_atoms": 0.5, "formation_energy_eV_per_atom": -1.918, "structure_is_by_analogy": true}, {"formula": "BaMnS3", "space_group": "Pnma", "share_of_atoms": 0.278, "formation_energy_eV_per_atom": -1.518, "structure_is_from": "OQMD"}, {"formula": "BaMnS2", "space_group": "Pnma", "share_of_atoms": 0.222, "formation_energy_eV_per_atom": -1.825, "structure_is_from": "the Materials Project"}], "energy_above_that_mixture_meV_per_atom": 82}, "notes_on_the_results": {"notes": ["Through its 8 S, Ba1 shares faces with 3 Ba, edges with 3 Ba, 3 Mn and 2 Al, and corners with 4 Ba, 3 Mn and 2 Al. Through its 8 S, Ba2 shares faces with 3 Ba and 1 Mn, edges with 3 Ba and 2 Mn, and corners with 4 Ba, 2 Mn and 5 Al. Through its 6 S, Mn shares a face with 1 Ba, edges with 5 Ba, 2 Mn and 2 Al, and corners with 5 Ba. Through its 4 S, Al shares edges with 2 Ba and 2 Mn, and corners with 7 Ba and 2 Al (Al–S–Al 115°).", "The formation energy is relative to bcc Ba, antiferromagnetic δ-Mn (lower in r²SCAN+rVV10 than its usual form), fcc Al and orthorhombic S₈.", "The band gap is direct, at the zone-boundary point k = (0, 0, 0.5). Here k is in the reciprocal axes of the conventional cell.", "Calculated moments can open a gap as narrow as this crystal's in one that is really a metal, as r²SCAN's do in TaSe₂, though a real gap may also be wider."], "on_the_method": {"known_error": "On compounds with a large volume per atom in our tests, it missed measured formation enthalpies by 0.06 eV per atom and volumes by 1.7% on average. Its competing phases and elements may have used any of our builds. Put on one zero, their energies agreed within 0.13 meV per atom in nine of ten, but about one magnetic run in fifty ended in another state."}}, "run_times": {"relaxation_and_ground_state": ["The learned potential PET-OMat, first guess at the structure, which DFT may not use (18 atoms): 11 s on 4 vCPUs (AMD EPYC).", "r²SCAN+rVV10 single point (18 atoms, 24 k-points, spin-polarised): 31 s on 4 vCPUs (AMD EPYC).", "r²SCAN+rVV10 single point, 12 runs (spin-polarised): from 16 s (18 atoms, 120 k-points, light settings) to 1.8 min (72 atoms, 36 k-points, light settings) on 16 vCPUs (AMD EPYC), summing to 7.0 min.", "r²SCAN+rVV10 relaxation, 2 runs (18 atoms, spin-polarised): 21 s (120 k-points, 2 steps) and 36 s (81 k-points, 6 steps) on 16 vCPUs (AMD EPYC).", "r²SCAN+rVV10 single point with band energies, 2 runs (18 atoms, 120 k-points, spin-polarised): 39 s (bands at 34 k-points) and 59 s (bands at 109 k-points) on 16 vCPUs (AMD EPYC).", "Together these used 2.6 vCPU-hours."]}}